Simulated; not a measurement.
{"formula": "Fe3Ga", "space_group": "Fm-3m", "property": "relaxed structure and ground state", "method": {"name": "r²SCAN+rVV10", "program": "dft", "in_general": "The crystal is relaxed with density functional theory in a plane-wave PAW code, using r²SCAN+rVV10, with spin. That is r²SCAN, a meta-GGA functional, with the nonlocal rVV10 term for dispersion forces. DFT starts from a learned potential's guess (PET-MAD or PET-OMat) where that lies near the starting structure, and from the starting structure too where the guess goes far. A few collinear magnetic orders are tried wherever a moment survives, and the relaxation keeps the starting symmetry unless such an order lowers it. All this is at 0 K, for perfectly ordered crystals, without zero-point energy, spin–orbit coupling or a Hubbard U.", "caveats": ["In our tests, without rVV10, r²SCAN made most magnetic metals' net moments too large, a few by over half. A weak moment can be several times too large, and even a large one may not be real.", "r²SCAN puts the magnetic metals Cr, Fe and Co too low in energy beside many of their compounds, so one that has been made can seem unstable, most of all where that element is among its competing phases. In our tests, the formation energies of CoSb, Co₂P, Zr₂Co, HfCo₂, FeGe, FeSi and Cr₃Si lay about 0.1 to 0.2 eV per atom above measured ones, but those of Pt's alloys with Cr or Fe (CrPt₃, FePt, FePt₃ and Fe₃Pt) lay about as far below.", "Fe–Ga crystals of this composition are usually body-centred cubic, and only partly ordered. This is their fully ordered form, in Fm-3m, with the same cubic axes."]}, "notes": ["r²SCAN puts the magnetic metals Cr, Fe and Co too low in energy beside many of their compounds, so one that has been made can seem unstable, most of all where that element is among its competing phases. In our tests, the formation energies of CoSb, Co₂P, Zr₂Co, HfCo₂, FeGe, FeSi and Cr₃Si lay about 0.1 to 0.2 eV per atom above measured ones, but those of Pt's alloys with Cr or Fe (CrPt₃, FePt, FePt₃ and Fe₃Pt) lay about as far below.", "In our tests, without rVV10, r²SCAN made most magnetic metals' net moments too large, a few by over half. A weak moment can be several times too large, and even a large one may not be real."], "structure": {"cell": {"a": 5.772}, "sites": [["Fe", "4a", 0, 0, 0], ["Fe", "8c", 0.25, 0.25, 0.25], ["Ga", "4b", 0.5, 0.5, 0.5]], "relaxed_in": "r²SCAN+rVV10", "starting_structure": "a calculated one from the Materials Project", "before_relaxation": {"space_group": "Fm-3m", "cell": {"a": 5.783}, "sites": [["Fe", "4a", 0, 0, 0], ["Fe", "8c", 0.25, 0.25, 0.25], ["Ga", "4b", 0.5, 0.5, 0.5]]}}, "values": {"volume_Å3_per_atom": 12.02, "density_g_per_cm3": 8.19, "formation_energy_eV_per_atom": -0.072, "cohesive_energy_eV_per_atom": 4.52, "band_gap_eV": 0.0, "magnetic_order": "ferromagnetic", "net_spin_moment_μB_per_formula_unit": 7.61, "largest_atomic_spin_moment_μB": 2.68}, "notes_on_the_results": {"notes": ["Relaxed Fe₃Ga: space group Fm-3m, 4 atoms in the primitive cell, 12.02 Å³ per atom, 8.19 g/cm³", "Neighbours: Fe1 has 8 Fe at 2.50 Å and 6 Ga at 2.89 Å. Fe2 has 4 Ga at 2.50 Å and 10 Fe (4 at 2.50 and 6 at 2.89 Å). Ga has 14 Fe (8 at 2.50 and 6 at 2.89 Å).", "Formation energy: −0.072 eV per atom, from ferromagnetic bcc Fe (space group Im-3m) and α-Ga (space group Cmce).", "Magnetism: ferromagnetic, with a net moment of 7.61 μB per formula unit (μ₀M = 1.844 T). The moments within atomic spheres, whose radii are about 0.4 of each atom's shortest bond and so grow with it, are Fe1 2.64, Fe2 2.68, Ga −0.08 μB.", "This is the lowest state found from nine collinear starts. On the structure relaxed from parallel spins, rougher runs with fewer k-points give the states these energies in meV per Fe, by the share of pairs that are opposed: parallel, 0; 1/4 of Fe1–Fe2 at 2.50 Å and 1/3 of Fe2–Fe2 at 2.89 Å, +100; 1/4 of Fe1–Fe2 at 2.50 Å and half of Fe2–Fe2 at 2.89 Å, +128; all of Fe1–Fe2 at 2.50 Å and none of Fe2–Fe2 at 2.89 Å, +423. With each relaxed and with the full k-points, the best other state of this shape lies 114 meV per Fe higher. One opposed order ends in a cell of another shape, which differs from this one by a strain of up to 12%, and lies 58 meV per Fe above this state. That isn't a coupling of the spins, and isn't counted as one. An order that turns over less often, as with two layers up and two down, or unevenly, as with one spin in four, lies closer to parallel spins, at +58 meV per Fe with the full k-points, but isn't counted as the best other state. The list leaves out further states, from +140 up.", "Band gap (r²SCAN+rVV10): none, so it is a metal. The density of states at the Fermi level, averaged over about 0.1 eV, is 1.18 per eV per atom. Its spin polarisation is 72%, in favour of the minority spin."]}, "run_times": {"this_calculation": ["r²SCAN+rVV10 single point, 10 runs: from 6 s (4 atoms, 9×9×9 k-mesh, light settings) to 26 s (8 atoms, 432 k-points, spin-polarised, light settings) on 4 vCPUs (Intel Xeon), summing to 2.2 min.", "r²SCAN+rVV10 single point, 4 runs (spin-polarised): from 9 s (8 atoms, 864 k-points) to 17 s (16 atoms, 480 k-points) on 16 vCPUs, summing to 49 s.", "r²SCAN+rVV10 relaxation (4 atoms, 9×9×9 k-mesh, spin-polarised, 6 steps): 14 s on 4 vCPUs (Intel Xeon).", "r²SCAN+rVV10 relaxation, 6 runs (spin-polarised): from 7 s (8 atoms, 500 k-points, 6 steps) to 32 s (16 atoms, 210 k-points, 10 steps) on 16 vCPUs, summing to 81 s.", "r²SCAN+rVV10 single point with band energies (4 atoms, 16×16×16 k-mesh, bands at 145 k-points, spin-polarised): 17 s on 4 vCPUs (Intel Xeon).", "Together these used 46 vCPU-minutes."]}}